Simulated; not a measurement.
{"formula": "Pb2Sb2O7", "space_group": "Ima2", "property": "Seebeck coefficient against doping and temperature", "of": {"carriers": "holes"}, "method": {"name": "Boltzmann equation at a constant relaxation time, on r²SCAN's bands with spin–orbit coupling", "program": "The DFT code and BoltzTraP2 26.3.1", "known_error": "In our only tests with gaps over 1 eV in r²SCAN, on three oxides and TiCoSb, whose gaps reach 2.2 eV, it fell short of all 14 measured coefficients, typically by a third."}, "notes": ["BoltzTraP2 interpolated the bands from 136 k-points that symmetry leaves distinct, and misses further points near the edges by about 2 meV.", "Each mass is that of one parabolic band with as many holes and the same conductivity or Seebeck coefficient.", "The values without an axis are for grains of all orientations side by side.", "While one sign of carrier conducts, the coefficient depends on how the relaxation time changes with energy, and not on its length. The second set of values has scattering in proportion to the density of states, which in doped crystals missed measurements by more, nearly always falling short, and sometimes had the wrong sign.", "Doping only moves the Fermi level in the static crystal's bands, which is crude at 10²¹ per cm³. Phonon drag and polarons are left out, and whether the crystal can be so doped or so heated isn't calculated.", "The remaining notes are on the crystal's structure and ground state.", "The gap in r²SCAN is typically 20 to 30% too narrow, by our tests."], "caution": "Some of these results are doubtful; see the notes after them.", "values": {"net_doping_per_cm3": [1e+18, 1e+19, 1e+20, 1e+21], "seebeck_coefficient_microvolt_per_K": {"300 K": [705, 507, 311, 128], "600 K": [778, 580, 382, 186], "900 K": [811, 612, 414, 216]}, "seebeck_coefficient_with_scattering_by_density_of_states_microvolt_per_K": {"300 K": [630, 432, 239, 77], "600 K": [735, 536, 339, 153], "900 K": [791, 593, 395, 204]}, "seebeck_coefficient_by_axis_microvolt_per_K": {"a": {"300 K": [701, 503, 308, 137], "600 K": [799, 601, 403, 212], "900 K": [835, 637, 438, 242]}, "b": {"300 K": [700, 502, 306, 120], "600 K": [762, 563, 365, 166], "900 K": [791, 593, 394, 195]}, "c": {"300 K": [731, 533, 336, 154], "600 K": [817, 618, 421, 227], "900 K": [844, 646, 447, 248]}}, "conductivity_over_relaxation_time_1e18_per_ohm_m_s": {"300 K": [0.0086, 0.086, 0.83, 6.6], "600 K": [0.0052, 0.052, 0.51, 4.6], "900 K": [0.0038, 0.038, 0.38, 3.5]}, "conductivity_over_relaxation_time_by_axis_1e18_per_ohm_m_s": {"a": {"300 K": [0.0029, 0.029, 0.28, 2.1], "600 K": [0.0019, 0.019, 0.19, 1.7], "900 K": [0.0016, 0.016, 0.16, 1.5]}, "b": {"300 K": [0.019, 0.19, 1.8, 14], "600 K": [0.01, 0.1, 1.0, 8.8], "900 K": [0.007, 0.07, 0.69, 6.2]}, "c": {"300 K": [0.0042, 0.042, 0.41, 3.6], "600 K": [0.0033, 0.033, 0.33, 3.2], "900 K": [0.0029, 0.029, 0.29, 2.8]}}, "fermi_level_below_the_valence_band_top_eV": {"300 K": [-0.15, -0.09, -0.03, 0.04], "600 K": [-0.37, -0.25, -0.13, 0.0], "900 K": [-0.6, -0.42, -0.24, -0.06]}, "conductivity_mass_in_electron_masses": {"300 K": [3.3, 3.3, 3.4, 4.2], "600 K": [5.4, 5.4, 5.5, 6.2], "900 K": [7.4, 7.4, 7.4, 8.1]}, "seebeck_mass_in_electron_masses": {"300 K": [5.2, 5.2, 5.2, 4.9], "600 K": [4.5, 4.5, 4.5, 4.3], "900 K": [3.9, 3.9, 3.9, 3.7]}, "highest_power_factor_over_relaxation_time_1e10_W_per_m_K2_s": {"300 K": 12, "600 K": 16, "900 K": 16}, "doping_at_that_power_factor_per_cm3": {"300 K": 5e+20, "600 K": 1e+21, "900 K": 1e+21}, "seebeck_coefficient_at_that_power_factor_microvolt_per_K": {"300 K": 178, "600 K": 189, "900 K": 216}, "gap_of_these_bands_eV": 2.36}, "structure": {"cell": {"a": 10.47, "b": 7.903, "c": 7.505}, "sites": [["Pb", "4a", 0, 0, 0], ["Pb", "4b", 0.25, 0.2072, 0.2797], ["Sb", "4a", 0, 0, 0.5134], ["Sb", "4b", 0.25, 0.7477, 0.2613], ["O", "4b", 0.25, 0.6587, 0.5122], ["O", "8c", 0.0891, 0.2136, 0.5063], ["O", "8c", 0.1159, 0.577, 0.2132], ["O", "8c", 0.1215, 0.572, 0.8142]], "relaxed_in": "r²SCAN", "starting_structure": "a calculated one from the Materials Project"}, "ground_state": {"method": "r²SCAN", "program": "dft", "energy_above_hull_meV_per_atom": 4, "magnetic_order": "none"}, "notes_on_the_results": {"notes": ["The bands have a gap of 2.36 eV, against a gap of 2.42 eV without spin–orbit coupling.", "Within 0.3 eV of their top, the valence bands have maxima at Γ (one valley), at the zone-boundary point k = (0.5, 0, 0.5) (2 valleys, 0.11 eV lower), at a point near k = (0.52, 0.02, 0) (2 valleys, 0.15 eV lower) and at a point near k = (0.58, 0, 0.22) (4 valleys, 0.26 eV lower). Here k is in the reciprocal axes of the conventional cell. Valleys with a barrier of under 15 meV between them count as one.", "The highest power factor is sought among the dopings of 10¹⁷ to 10²¹ per cm³ that give the coefficient the carriers' own sign, and leave the Fermi level within 0.5 eV of the gap. At 900 K it is still rising at one of those limits."]}, "run_times": {"this_property": ["r²SCAN+SOC single point with band energies, 3 runs (22 atoms, 3×3×3 k-mesh): from 34 s (bands at 27 k-points) to 1.7 min (bands at 105 k-points) on 16 vCPUs (Intel Xeon), summing to 3.5 min.", "BoltzTraP2, band interpolation and Boltzmann transport (22 atoms, 16 bands, 136 irreducible k-points): 5 s on 4 vCPUs (Intel Xeon).", "BoltzTraP2, band interpolation and search for valleys (22 atoms, 16 bands, 136 irreducible k-points): 3 s on 4 vCPUs (Intel Xeon).", "Together these used 57 vCPU-minutes."]}}